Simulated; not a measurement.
{"formula": "BiAsN", "space_group": "C2/m", "property": "effective masses", "method": {"name": "r²SCAN+rVV10 without spin–orbit coupling or phonons, as the bare bands' conductivity masses, averaged over each edge's carriers at 300 K", "program": "The DFT code and BoltzTraP2 26.3.1", "known_error": "Our tests don't cover masses that fail their checks, or that are from a gap under 0.1 eV."}, "notes": ["The remaining notes are on the crystal's structure and ground state.", "The ground state's two gaps alone don't show whether spin–orbit coupling has inverted the bands.", "Without spin–orbit coupling, the gap in r²SCAN+rVV10 of a compound of Pb, Bi or Po can be far wider than the real one, as it is in PbTe and Bi₂Te₃."], "caution": "Some of these results are doubtful; see the notes after them.", "structure": {"cell": {"a": 5.995, "b": 6.018, "c": 9.43, "beta": 96.55}, "sites": [["Bi", "4i", 0.2275, 0, 0.3691], ["As", "4i", 0.2785, 0, 0.6608], ["N", "4i", 0.0903, 0, 0.0177]], "relaxed_in": "r²SCAN+rVV10", "starting_structure": "a calculated one from the Alexandria database"}, "values": {"electron_mass_mₑ": null, "hole_mass_mₑ": null}, "ground_state": {"method": "r²SCAN+rVV10", "program": "dft", "energy_above_hull_meV_per_atom": 137, "magnetic_order": "none"}, "notes_on_the_results": {"notes": ["Carrier masses, by BoltzTraP2 on the DFT code's bands in r²SCAN+rVV10 without spin–orbit coupling, whose gap is 0.21 eV. They are averaged over the carriers in all of a band edge's valleys at 300 K, with one relaxation time. Below, k is in the reciprocal axes of the conventional cell. The figures in these notes are only a guide, and aren't given as values.", "Electrons, whose edge lies at a point near k = (0.51, 0.44, 0.22): 0.025 mₑ along b, 0.10 along a and 4.06 normal to the ab plane, with a harmonic mean of 0.061. Within the layers the mass runs from 0.025 mₑ along b to 0.10 along a, with a harmonic mean of 0.041. Their density-of-states mass, with all bands and valleys, is 1.80 mₑ. At the edge's own wavevector, the next band lies 0.21 eV higher. Among the states within 0.1 eV of the edge, that vertical distance falls to zero.", "Holes, whose edge lies at a point near k = (0.4, 0.39, 0.2): 0.029 mₑ along a, 0.031 along b and 3.21 normal to the ab plane, with a harmonic mean of 0.045. Within the layers the mass runs from 0.029 mₑ along a to 0.031 along b, with a harmonic mean of 0.030. Their density-of-states mass, with all bands and valleys, is 0.44 mₑ. At the edge's own wavevector, the next band lies 0.71 eV lower. Among the states within 0.1 eV of the edge, that vertical distance falls to about 0.55 eV.", "The interpolation failed our checks on a uniform k-mesh of 384 points, so these masses are from one of 2,352, with any finer points near the band edges.", "These masses aren't settled, since they fail our usual checks: the holes' interpolated slopes are too far from the calculated ones.", "The remaining notes are on the crystal's structure and ground state.", "Started from a learned potential's guess instead, DFT relaxes the crystal into another form, with space group C2/m and 27.15 Å³ per atom, which is 12 meV per atom lower, and which the energy above the hull doesn't count."]}, "run_times": {"this_property": ["r²SCAN+rVV10 single point with band energies, 18 runs (6 atoms, 135 k-points): from 9 s (bands at 286 k-points) to 39 s (bands at 2,139 k-points) on 16 vCPUs, summing to 5.0 min.", "r²SCAN+rVV10 single point with band energies, 3 runs (6 atoms, 135 k-points): from 10 s (bands at 2 k-points) to 15 s (bands at 1 k-point) on 4 vCPUs (Intel Xeon), summing to 39 s.", "BoltzTraP2, band interpolation and Boltzmann transport (6 atoms, 4 bands, 628 irreducible k-points): 10 s on 4 vCPUs (AMD EPYC).", "BoltzTraP2, band interpolation and Boltzmann transport, 2 runs (6 atoms, 4 bands): 34 s (1,783 irreducible k-points) and 3.8 min (4,909 irreducible k-points) on 32 vCPUs (AMD EPYC).", "Together these used 3.7 vCPU-hours."]}}